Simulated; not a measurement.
{"formula": "RhIr4", "space_group": "R-3m", "property": "orbital make-up of the electronic states", "method": {"name": "r²SCAN, with Löwdin's projections of the states", "program": "our DFT code", "known_error": "In our tests on 61 crystals, our DFT code and VASP agreed within 0.05 eV on a centre and 1 point on a share nine times in ten, but another choice of orbitals often changes a share by 10 to 60% of itself, and typically moves a centre by 0.1 eV, or by 0.3 for an early metal's d and 0.7 for a metal's p."}, "notes": ["Our DFT code projects the states on free atoms' orbitals, made orthogonal by Löwdin's method, and our own script averages over energy, so counts and shares are approximate.", "A shell's centre is the mean energy of the middle 80% of its filled states, over all its element's atoms, and its marks are the means around their 10% and 90% points. Its count includes its share of the bonds, so a formally empty shell has one too.", "Energies are from the Fermi level, and states are counted down to −12 eV. A shell may have gaps between its marks, so its centre is a mean and needn't be a level. Weight in a distant band can pull a mark far out, and the centre too.", "Densities of states are of both spins, and are converged to about 5%, except beside narrow peaks and in dips. Those at the Fermi level are averaged over about 0.1 eV, so beside a steep edge they take in its tail.", "The rest of the states lies in shells that aren't named, such as most elements' outer s, or in no orbital, as between the atoms. Most metals' empty p shells aren't projected on, so their neighbours' counts and shares take in part of that weight.", "These states are calculated without spin–orbit coupling, which would split Ir 5d.", "The remaining notes are on the crystal's structure and ground state.", "Another structure of this formula, one from Alexandria in space group I4/m, lies 7 meV per atom below the crystal."], "structure": {"cell": {"a": 2.712, "c": 33.219}, "sites": [["Rh", "3a", 0, 0, 0], ["Ir", "6c", 0, 0, 0.2001], ["Ir", "6c", 0, 0, 0.3999]], "relaxed_in": "r²SCAN", "starting_structure": "a calculated one from the Alexandria database"}, "values": {"filled_shells": {"Rh 4d": {"electrons_per_atom": 8.2, "centre_eV": -3.24, "lower_mark_eV": -5.9, "upper_mark_eV": -0.8}, "Ir 5d": {"electrons_per_atom": 7.8, "centre_eV": -3.97, "lower_mark_eV": -7.0, "upper_mark_eV": -1.0}}, "states_at_the_fermi_level_per_eV_per_atom": 1.01, "mean_states_per_eV_per_atom_in_ranges_from_the_fermi_level": {"−1.5 to 0 eV": 0.94, "−0.3 to 0 eV": 0.91, "0 to 0.3 eV": 0.99, "0 to 1.5 eV": 1.08}, "shares_at_the_fermi_level_percent": {"Ir 5d": 71, "Rh 4d": 24, "the rest": 5}, "states_at_the_fermi_level_per_eV_per_atom_of_its_element": {"Rh 4d": 1.21, "Ir 5d": 0.9}}, "ground_state": {"method": "r²SCAN", "program": "our DFT code", "energy_above_hull_meV_per_atom": 9, "magnetic_order": "none"}, "notes_on_the_results": {"notes": ["Within 1.5 eV of the Fermi level the density of states, per eV and atom and averaged over about 0.1 eV, is highest (1.45) at +0.60 eV. Within 1.5 eV of the Fermi level it is lowest (0.44) at the upper end of that range."]}, "run_times": {"this_property": ["Our DFT code, r²SCAN single point with density of states (5 atoms, 15×15×15 k-mesh, 28×28×28 k-mesh for the density of states): 28 s on 16 vCPUs (AMD EPYC)."]}}